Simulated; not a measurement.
{"formula": "Mg4In3", "space_group": "Immm", "property": "relaxed structure and formation energy", "method": {"name": "r²SCAN", "program": "dft", "known_error": "On alloys and other crystals with few anions or none in our tests, it missed measured formation enthalpies by 0.05 eV per atom and volumes by 1.5% on average. Its competing phases and elements may have used any of our builds. Put on one zero, their energies agreed within 0.13 meV per atom in nine of ten, but about one magnetic run in fifty ended in another state."}, "notes": ["A learned potential took the relaxation's first steps, and DFT finished it. No distortion of lower symmetry was looked for, except any that an order of spins or orbitals brings, so the crystal may be unstable against one.", "The hull is built from a list of measured and predicted phases of these elements, in the same method. Most of those were relaxed by a learned potential and then loosely by DFT, which in a few left the potential's cell as it was.", "The states at the Fermi level are averaged over about 0.1 eV.", "A label such as Mg1 counts that element's sites, in the structure's order.", "The formation energy is relative to hcp Mg and tetragonal In.", "Our list of phases has no other structure of this formula, so none was compared."], "values": {"formation_energy_eV_per_atom": -0.124, "energy_above_hull_meV_per_atom": 9, "cohesive_energy_eV_per_atom": 2.13, "band_gap_eV": 0.0, "states_at_fermi_level_per_eV_per_atom": 0.37, "unenhanced_sommerfeld_coefficient_mJ_per_K2_per_mol_of_atoms": 0.88, "density_g_per_cm3": 4.63, "volume_Å3_per_atom": 22.65, "magnetic_order": "none", "dimensions_of_bonding": 3, "is_polar": false, "nearest_neighbours_Å": {"Mg–In": 3.1, "Mg–Mg": 3.15}, "neighbours": {"Mg1": "5 In (4 at 3.10 and 1 at 3.14 Å) and 7 Mg (1 at 3.15, 4 at 3.20 and 2 at 3.23 Å) [cuboctahedron]", "Mg2": "4 Mg (1 at 3.15, 1 at 3.18 and 2 at 3.23 Å) and 8 In (4 at 3.16 and 4 at 3.20 Å) [cuboctahedron]", "In1": "8 Mg at 3.16 Å and 4 In (2 at 3.23 and 2 at 3.26 Å) [cuboctahedron]", "In2": "9 Mg (4 at 3.10, 1 at 3.14 and 4 at 3.20 Å) and 3 In (2 at 3.23 and 1 at 3.26 Å) [cuboctahedron]"}, "lowest_mixture_of_other_formulas": [{"formula": "MgIn", "space_group": "P4/mmm", "share_of_atoms": 0.571, "formation_energy_eV_per_atom": -0.136, "structure_is_from": "the Materials Project"}, {"formula": "Mg2In", "space_group": "P-62m", "share_of_atoms": 0.429, "formation_energy_eV_per_atom": -0.13, "structure_is_from": "the Materials Project"}], "energy_above_that_mixture_meV_per_atom": 9}, "structure": {"cell": {"a": 3.234, "b": 4.399, "c": 22.286}, "sites": [["Mg", "4i", 0, 0, 0.2873], ["Mg", "4i", 0, 0, 0.4288], ["In", "2a", 0, 0, 0], ["In", "4i", 0, 0, 0.1464]], "relaxed_in": "r²SCAN", "before_relaxation": {"source": "a calculated one from the Alexandria database", "space_group": "Immm", "cell": {"a": 3.255, "b": 4.402, "c": 22.754}, "sites": [["Mg", "4i", 0, 0, 0.2864], ["Mg", "4i", 0, 0, 0.4285], ["In", "2a", 0, 0, 0], ["In", "4i", 0, 0, 0.1459]]}}, "notes_on_the_results": {"notes": ["The relaxed crystal is itself among the listed phases, one from Alexandria.", "No moments survive from a start with parallel spins."]}, "run_times": {"relaxation_and_ground_state": ["The learned potential PET-MAD, first guess at the structure, which DFT may not use (7 atoms): 15 s on 4 vCPUs (AMD EPYC).", "r²SCAN single point, 4 runs (7 atoms): from 8 s (192 k-points, light settings) to 17 s (720 k-points) on 4 vCPUs (AMD EPYC), summing to 48 s.", "r²SCAN relaxation, 2 runs (7 atoms): 15 s (720 k-points, 5 steps) and 16 s (336 k-points, 8 steps) on 16 vCPUs (AMD EPYC).", "r²SCAN single point with band energies (7 atoms, 288 k-points, bands at 229 k-points): 10 s on 16 vCPUs (AMD EPYC).", "Together these used 15 vCPU-minutes."]}}